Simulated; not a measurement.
{"formula": "Zr2Ni2AlSb", "space_group": "I-42d", "property": "refractive index and optical absorption", "method": {"name": "r²SCAN by independent particles, moved to HSE06's gap, without excitons, local fields, phonons or spin–orbit coupling", "program": "dft", "known_error": "In our tests on 54 crystals with direct gaps over 1.2 eV, it missed the refractive index measured below the gap by 3% on average, while Abbe numbers were about a quarter too high, and absorption near the edge was often only half the measured."}, "notes": ["If p, d or f levels of Sb form a band edge, spin–orbit coupling mixes them, which can brighten a weak or forbidden transition, though not one that parity forbids.", "The onsets share the error of HSE06's gap. In our tests on eight compounds of Cr, Fe, Co or Ni without moments, HSE06's gap was always wider than the measured one, by 0.5 to 2.3 eV, about as much as it lay above plain r²SCAN's.", "Coordinates of k are in the reciprocal axes of the conventional cell.", "The remaining notes are on the crystal's structure and ground state.", "In an intermetallic compound, boride, carbide or silicide of a transition metal, the gap in r²SCAN can be too wide as well as too narrow."], "values": {"refractive_index_at_long_wavelengths": 4.51, "electronic_permittivity": 20.4, "refractive_index_at_589_nm": 4.7, "refractive_index_at_589_nm_by_polarisation": {"across c": 4.56, "along c": 4.97}, "birefringence_at_long_wavelengths": 0.008, "birefringence_at_589_nm": 0.413, "abbe_number": null, "onset_of_direct_absorption_at_1_per_μm_eV": 0.77, "onset_above_band_gap_eV": 0.07, "onset_of_direct_absorption_at_10_per_μm_eV": 1.32, "direct_absorption_at_589_nm_per_μm": 46, "efficiency_of_an_ideal_solar_cell_0.5_μm_thick_by_direct_absorption_percent": 21.8}, "structure": {"cell": {"a": 6.022, "c": 12.049}, "sites": [["Zr", "8c", 0, 0, 0.244], ["Ni", "8d", 0.2454, 0.25, 0.125], ["Al", "4a", 0, 0, 0], ["Sb", "4b", 0, 0, 0.5]], "relaxed_in": "r²SCAN", "starting_structure": "a calculated one from the Open Quantum Materials Database"}, "ground_state": {"method": "r²SCAN", "program": "dft", "energy_above_hull_meV_per_atom": 0, "magnetic_order": "none"}, "notes_on_the_results": {"notes": ["Every transition is moved up by 0.04 eV, which makes the least direct gap 0.75 eV, as in HSE06. The band gap in HSE06 is 0.70 eV, and without phonons nothing is absorbed between the two.", "The transition across r²SCAN's least direct gap, at the zone-boundary point k = (0, 0, 1), is weak: its Kane energy 2|p|²/m is 0.27 eV, as a mean over polarisations (0.00 across c and 0.82 along c). Several states lie at each end, and the Kane energy is summed over those at one end. The first transition at that point whose mean Kane energy is 1 eV or more lies 0.39 eV higher.", "The polarisations' onsets lie close together: their spread, from where one reaches 1 per μm to where all do, is 0.04 eV.", "Up to 8 eV, the mean ε₂, smoothed, has a peak of 23 at 3.3 eV.", "Light of 589 nm lies above the direct gap, so the index there is the real part of a complex one, which we haven't tested and which can change fast with the wavelength. The mean index doesn't rise from 656 nm to 486, where it is 4.97 and 4.22, so it has no Abbe number.", "Sunlight (AM1.5G) offers 60.6 mA/cm² above the band gap of 0.70 eV, of which a film 500 nm thick on a mirror, with no reflection at its front, absorbs 56.0. With only the radiative loss of a perfect absorber with that gap, a film's efficiency would be 21.8%."]}, "run_times": {"this_property": ["HSE06 single point with band energies (12 atoms, 75 k-points, bands at 5 k-points): 64 s on 16 vCPUs (AMD EPYC).", "r²SCAN single point with independent-particle optics, 2 runs (12 atoms, 147 k-points): 54 s (1 k-point for the optics, 57 empty bands) and 9.7 min (84 empty bands) on 4 vCPUs.", "Together these used 59 vCPU-minutes."]}}